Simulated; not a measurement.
{"series": "A metal's adatom takes a ligand from the terrace and desorbs (the metal and its face: Ru on Ru(0001); the element that it takes: F; the atoms of that element that it already has: 1; the atoms of that element on the cell's terrace: 1)", "what_changes": "its other ligands, which are O atoms", "about": "These values are gathered from the members' own records, and the series may have further members that aren't given here. A pair of members is compared in the methods that have both. The methods disagree on it if two put it in opposite orders, each by more than any stated margin, and it's otherwise too close to tell if one is within that margin. Signs are counted likewise. A percentage is null where the mean size is within the margin. Agreement between methods doesn't show that they're right.", "quantities": [{"quantity": "the barrier to the ligand's uptake, from the lowest earlier minimum, in eV", "methods_and_checks": ["Plane-wave PAW DFT on slabs in the DFT code, with no zero-point terms. A learned potential proposed the structures, r²SCAN+rVV10 converged them, and any other method is a single point on those. This sort of step hasn't been checked against measurements. In a related check of 14 measured bonds of H, O, Cl and I atoms to metals, r²SCAN+rVV10 overbound by a mean 12% (28% in the four with a halogen), where RPBE erred by 5%. RPBE has no dispersion term, so can put a state that dispersion binds, as it does a large adsorbed molecule, far too high. The methods' agreement is therefore also counted without it. Each member's path starts from just one arrangement. So a difference of several tenths of an eV, or as much as a barrier itself, may only reflect the side from which the ligand comes, or a missed path."], "members": [{"member": "0", "note": "Its own record lists a doubt. The barrier counts from before a move of 1.6 Å to the path's start, whose own saddle wasn't located.", "r²SCAN+rVV10": 0.55, "rev-vdW-DF2": 0.53, "RPBE": 0.53}, {"member": "1", "note": "Its own record lists a doubt. ", "r²SCAN+rVV10": 0.43, "rev-vdW-DF2": 0.42, "RPBE": 0.49}, {"member": "2", "note": "Its own record lists a doubt. Its saddle is very loose, or another motion's. It counts from a form of the surface 0.28 eV below the prepared one. The barrier's saddle is that of a move before the uptake, with the new bond's atoms still 5.7 Å apart. The new bond forms over another saddle than the barrier's, which r²SCAN+rVV10 puts at +0.70 eV from the surface before the step.", "r²SCAN+rVV10": 0.79, "rev-vdW-DF2": 0.78, "RPBE": 0.73}], "agreement": {"margin": 0.03, "all methods but RPBE": {"on_each_member's_sign": {"agree": 3, "disagree": 0}, "on_each_pair's_order": {"agree": 3, "disagree": 0}}, "all methods": {"on_each_member's_sign": {"agree": 3, "disagree": 0}, "on_each_pair's_order": {"agree": 3, "disagree": 0}}, "rev-vdW-DF2 against r²SCAN+rVV10": {"on_each_member's_sign": {"agree": 3, "disagree": 0}, "on_each_pair's_order": {"agree": 3, "disagree": 0}, "mean_difference": -0.0133, "mean_absolute_difference_as_percent_of_the_mean_size": 2.3, "mean_absolute_difference_in_changes_between_members_as_percent_of_their_mean_size": 2.8}, "RPBE against r²SCAN+rVV10": {"on_each_member's_sign": {"agree": 3, "disagree": 0}, "on_each_pair's_order": {"agree": 3, "disagree": 0}, "mean_difference": -0.00667, "mean_absolute_difference_as_percent_of_the_mean_size": 7.9, "mean_absolute_difference_in_changes_between_members_as_percent_of_their_mean_size": 33.3}}}, {"quantity": "the reaction energy of the ligand's uptake, to the lowest adsorbed product found, in eV", "methods_and_checks": ["Plane-wave PAW DFT on slabs in the DFT code, with no zero-point terms. A learned potential proposed the structures, r²SCAN+rVV10 converged them, and any other method is a single point on those. This sort of step hasn't been checked against measurements. In a related check of 14 measured bonds of H, O, Cl and I atoms to metals, r²SCAN+rVV10 overbound by a mean 12% (28% in the four with a halogen), where RPBE erred by 5%. RPBE has no dispersion term, so can put a state that dispersion binds, as it does a large adsorbed molecule, far too high. The methods' agreement is therefore also counted without it."], "members": [{"member": "0", "note": "Its own record lists a doubt. r²SCAN+rVV10 chose that product, and in rev-vdW-DF2 and RPBE the path's end is lower.", "r²SCAN+rVV10": 0.29}, {"member": "1", "note": "Its own record lists a doubt.", "r²SCAN+rVV10": 0.15, "rev-vdW-DF2": 0.15, "RPBE": 0.25}, {"member": "2", "note": "Its own record lists a doubt. It counts from a form of the surface 0.28 eV below the prepared one. r²SCAN+rVV10 chose that product, and in rev-vdW-DF2 and RPBE the path's end is lower.", "r²SCAN+rVV10": 0.5}]}, {"quantity": "the desorption energy of the lowest adsorbed product found, in eV", "methods_and_checks": ["Plane-wave PAW DFT on slabs in the DFT code, with no zero-point terms. A learned potential proposed the structures, r²SCAN+rVV10 converged them, and any other method is a single point on those. This sort of step hasn't been checked against measurements. In a related check of 14 measured bonds of H, O, Cl and I atoms to metals, r²SCAN+rVV10 overbound by a mean 12% (28% in the four with a halogen), where RPBE erred by 5%. RPBE has no dispersion term, so can put a state that dispersion binds, as it does a large adsorbed molecule, far too high. The methods' agreement is therefore also counted without it."], "members": [{"member": "0", "note": "Its own record lists a doubt. r²SCAN+rVV10 chose that product, and in rev-vdW-DF2 and RPBE the path's end is lower.", "r²SCAN+rVV10": 3.98, "rev-vdW-DF2": 4.1, "RPBE": 2.74}, {"member": "1", "note": "Its own record lists a doubt.", "r²SCAN+rVV10": 4.61, "rev-vdW-DF2": 4.37, "RPBE": 2.97}, {"member": "2", "note": "Its own record lists a doubt. r²SCAN+rVV10 chose that product, and in rev-vdW-DF2 and RPBE the path's end is lower.", "r²SCAN+rVV10": 5.29, "rev-vdW-DF2": 4.57, "RPBE": 2.85}], "agreement": {"margin": 0.03, "all methods but RPBE": {"on_each_member's_sign": {"agree": 3, "disagree": 0}, "on_each_pair's_order": {"agree": 3, "disagree": 0}}, "all methods": {"on_each_member's_sign": {"agree": 3, "disagree": 0}, "on_each_pair's_order": {"agree": 2, "disagree": 1}}, "rev-vdW-DF2 against r²SCAN+rVV10": {"on_each_member's_sign": {"agree": 3, "disagree": 0}, "on_each_pair's_order": {"agree": 3, "disagree": 0}, "mean_difference": -0.28, "mean_absolute_difference_as_percent_of_the_mean_size": 7.8, "mean_absolute_difference_in_changes_between_members_as_percent_of_their_mean_size": 64.1}, "RPBE against r²SCAN+rVV10": {"on_each_member's_sign": {"agree": 3, "disagree": 0}, "on_each_pair's_order": {"agree": 2, "disagree": 1}, "mean_difference": -1.77, "mean_absolute_difference_as_percent_of_the_mean_size": 38.3, "mean_absolute_difference_in_changes_between_members_as_percent_of_their_mean_size": 91.6}}}, {"quantity": "the reaction energy, to the product in the gas, in eV", "methods_and_checks": ["Plane-wave PAW DFT on slabs in the DFT code, with no zero-point terms. A learned potential proposed the structures, r²SCAN+rVV10 converged them, and any other method is a single point on those. This sort of step hasn't been checked against measurements. In a related check of 14 measured bonds of H, O, Cl and I atoms to metals, r²SCAN+rVV10 overbound by a mean 12% (28% in the four with a halogen), where RPBE erred by 5%. RPBE has no dispersion term, so can put a state that dispersion binds, as it does a large adsorbed molecule, far too high. The methods' agreement is therefore also counted without it."], "members": [{"member": "0", "note": "Its own record lists a doubt.", "r²SCAN+rVV10": 4.26, "rev-vdW-DF2": 4.57, "RPBE": 3.31}, {"member": "1", "note": "Its own record lists a doubt.", "r²SCAN+rVV10": 4.76, "rev-vdW-DF2": 4.52, "RPBE": 3.21}, {"member": "2", "note": "Its own record lists a doubt. It counts from a form of the surface 0.28 eV below the prepared one.", "r²SCAN+rVV10": 5.79, "rev-vdW-DF2": 5.18, "RPBE": 3.54}], "agreement": {"margin": 0.03, "all methods but RPBE": {"on_each_member's_sign": {"agree": 3, "disagree": 0}, "on_each_pair's_order": {"agree": 2, "disagree": 1}}, "all methods": {"on_each_member's_sign": {"agree": 3, "disagree": 0}, "on_each_pair's_order": {"agree": 2, "disagree": 1}}, "rev-vdW-DF2 against r²SCAN+rVV10": {"on_each_member's_sign": {"agree": 3, "disagree": 0}, "on_each_pair's_order": {"agree": 2, "disagree": 1}, "mean_difference": -0.18, "mean_absolute_difference_as_percent_of_the_mean_size": 7.8, "mean_absolute_difference_in_changes_between_members_as_percent_of_their_mean_size": 60.1}, "RPBE against r²SCAN+rVV10": {"on_each_member's_sign": {"agree": 3, "disagree": 0}, "on_each_pair's_order": {"agree": 2, "disagree": 1}, "mean_difference": -1.58, "mean_absolute_difference_as_percent_of_the_mean_size": 32.1, "mean_absolute_difference_in_changes_between_members_as_percent_of_their_mean_size": 85.0}}}]}